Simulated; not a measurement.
{"material": "amorphous Nb₇₄Zr₂₁La₅ oxide", "family": "optical oxide films and glasses", "design": {"base": "Nb", "second": "Zr", "second_percent": 21, "third": "La", "third_percent": 5, "fourth": null, "fourth_percent": 0}, "nominal_atomic_percent": {"La": 1.49, "Nb": 22.12, "O": 70.1, "Zr": 6.28}, "method": "One cell of this glass, which learned potentials quenched from the melt and DFT then relaxed. One cell's values scatter about the glass's. Springs kept the hot anions from pairing. So fast a quench leaves more disorder than a real glass has, and the composition may really crystallise or unmix. VASP then calculated the cells in r²SCAN+rVV10 at one k-point, without spin. A cell counts as relaxed if no force is over 0.15 eV/Å. A learned potential proposes how the ions follow a strain or a field, and directions in which it slides are pinned. That can leave one cell's modulus a fifth too high. The moduli are Voigt's averages, an upper bound. Neighbours are counted within 1.32 times the cation's usual distance to its three nearest anions, and their means are over the cations. The mean bond length averages each kind of bond's median. The formation energy is from the elements' crystals and molecules, whose runs had their own cutoff and k-meshes, with no correction. The electrons' responses are plain r²SCAN's. The spectrum is of independent electrons on a finer mesh, with the empty bands raised by HSE06's shift. Tauc's line is fitted where α is 30,000 to 200,000 per cm, and no gap is given where it ends well below the cells' lowest transitions. The index is at 633 nm, from ε∞ in a finite field, with that spectrum's dispersion.", "check_against_measurements": {"summary": "Against measurements on dense films and bulk glasses of oxides and oxynitrides, this method's mean error, and its root-mean-square error in a change, were: density 1% low and 5% (45 cases); Young's modulus 18% low and 21% (29 cases); index 1% high and 3% (34 cases); dielectric constant κ 3% low and 37% (76 cases); Tauc gap 13% low and 23% (31 cases, and 1 with no value). Over amorphous materials of all sorts, they were 1% high and 2% for 50 bond lengths, and 1% high and 13% for 53 coordination numbers. No formation energy or thermal conductivity was compared.", "properties": {"density": {"bar": "met", "least_change_taken_as_resolved": "12%"}, "Young's modulus": {"bar": "missed, with an error in a change of 21% (23% among films), against a bar of 11% and 64% for predicting no change", "least_change_taken_as_resolved": "26%"}, "refractive index": {"bar": "missed, with an error in a change of 4.1% among films, against a bar of 3.5% and 19% for predicting no change", "least_change_taken_as_resolved": "7%"}, "dielectric constant κ": {"bar": "missed, with an error in a change of 37% (45% among films), against a bar of 15% and 90% for predicting no change", "least_change_taken_as_resolved": "57%"}, "Tauc gap": {"bar": "missed, with an error in a change of 23%, against a bar of 9% and 39% for predicting no change", "least_change_taken_as_resolved": "26%"}, "mean bond length": {"bar": "missed, with an error in a change of 2.7% among films, against a bar of 2% and 22% for predicting no change", "least_change_taken_as_resolved": "4%"}, "mean coordination number": {"bar": "missed, with an error in a change of 13% (15% among films), against a bar of 10% and 69% for predicting no change", "least_change_taken_as_resolved": "17%"}}}, "atoms_in_the_cell": {"La": 2, "Nb": 22, "O": 70, "Zr": 6}, "density_g_per_cm3": 4.364, "youngs_modulus_gpa": 69.665, "mean_coordination": 5.867, "mean_bond_length_angstrom": 2.04, "formation_energy_ev_per_atom": -3.053, "static_dielectric_constant": 17.984, "refractive_index": 2.073, "tauc_gap_ev": 4.515, "bulk_modulus_gpa": 53.524, "shear_modulus_gpa": 27.148, "electronic_dielectric_constant": 4.103, "hse06_gap_between_levels_at_gamma_ev": 4.503, "failures": [], "structure_from_the_learned_potential": {"cubic_cell_side_angstrom": 11.516, "positions_angstrom": {"La": [[9.212, 8.528, 0.644], [1.537, 4.294, 5.205]], "Nb": [[4.055, 10.192, 8.663], [11.242, 8.884, 4.024], [3.373, 9.891, 3.331], [8.021, 2.842, 9.32], [2.274, 1.16, 3.912], [3.599, 7.54, 6.024], [7.13, 6.507, 5.899], [1.612, 0.407, 9.7], [7.973, 9.561, 4.368], [4.825, 1.876, 10.711], [8.621, 9.152, 8.027], [3.397, 6.157, 11.238], [0.943, 8.581, 10.167], [9.932, 6.037, 3.67], [4.31, 3.944, 2.196], [10.263, 0.815, 5.147], [10.016, 0.217, 10.273], [6.256, 10.685, 1.19], [11.421, 2.528, 7.685], [0.647, 10.063, 7.246], [6.358, 7.776, 10.328], [7.751, 5.053, 0.997]], "O": [[6.507, 2.455, 10.782], [4.996, 1.61, 5.89], [1.174, 8.499, 8.261], [3.793, 8.27, 4.319], [5.462, 9.327, 9.489], [3.435, 11.152, 4.658], [11.31, 1.428, 9.523], [2.567, 2.801, 3.093], [0.215, 10.527, 9.44], [8.866, 0.821, 6.252], [0.533, 0.527, 3.703], [6.475, 4.69, 6.327], [5.509, 2.683, 3.091], [8.335, 5.679, 4.698], [3.605, 0.692, 9.512], [2.232, 6.388, 6.046], [6.793, 8.078, 4.847], [1.589, 9.352, 3.015], [4.653, 2.801, 8.91], [7.018, 11.159, 4.537], [9.862, 10.332, 4.73], [11.128, 2.457, 5.77], [2.679, 11.496, 2.279], [5.178, 0.117, 0.004], [1.392, 0.609, 11.496], [8.887, 1.597, 10.644], [9.489, 7.971, 4.347], [4.187, 4.723, 3.935], [3.066, 5.232, 1.322], [10.37, 10.971, 0.394], [0.683, 4.118, 7.39], [3.861, 5.108, 9.831], [8.098, 8.162, 9.614], [2.286, 11.065, 7.658], [6.951, 4.279, 8.852], [10.744, 8.119, 10.465], [8.905, 10.648, 9.234], [3.693, 8.853, 7.356], [10.938, 4.607, 4.055], [9.696, 3.073, 8.364], [1.759, 1.994, 8.415], [10.745, 9.493, 2.342], [9.306, 6.168, 1.875], [0.125, 7.063, 3.744], [3.972, 2.725, 0.579], [11.373, 0.265, 6.947], [4.664, 7.47, 11.45], [5.033, 11.478, 7.622], [7.24, 0.592, 1.787], [1.833, 6.935, 10.621], [7.335, 6.874, 0.29], [10.301, 9.179, 7.363], [7.124, 9.556, 0.043], [4.919, 9.811, 2.238], [9.482, 1.439, 3.592], [8.411, 4.289, 11.077], [3.962, 3.807, 6.71], [5.1, 6.607, 6.529], [5.853, 6.609, 9.076], [7.812, 9.49, 2.574], [0.905, 9.403, 5.516], [7.523, 10.03, 6.82], [2.664, 10.003, 9.956], [7.272, 1.618, 8.185], [8.087, 3.787, 2.382], [5.797, 4.775, 1.319], [7.177, 2.354, 5.085], [2.321, 1.905, 5.66], [1.222, 9.35, 0.393], [8.139, 7.268, 7.164]], "Zr": [[5.379, 3.432, 5.145], [7.612, 2.033, 3.161], [3.616, 1.694, 7.448], [0.754, 10.796, 1.545], [6.782, 0.623, 6.412], [5.149, 4.748, 8.194]]}}, "structure_relaxed_by_dft": {"cubic_cell_side_angstrom": 11.492, "positions_angstrom": {"La": [[9.207, 8.417, 0.645], [1.545, 4.284, 5.262]], "Nb": [[4.075, 10.179, 8.681], [11.226, 8.902, 4.009], [3.367, 9.914, 3.253], [8.038, 2.876, 9.351], [2.288, 1.158, 3.912], [3.461, 7.61, 5.974], [7.003, 6.552, 5.838], [1.605, 0.409, 9.699], [7.953, 9.596, 4.368], [4.849, 1.855, 10.722], [8.621, 9.101, 7.928], [3.382, 6.107, 11.268], [0.953, 8.545, 10.14], [9.819, 6.072, 3.694], [4.323, 3.913, 2.219], [10.284, 0.841, 5.146], [9.969, 0.164, 10.2], [6.318, 10.611, 1.149], [11.402, 2.534, 7.708], [0.683, 10.037, 7.233], [6.35, 7.697, 10.253], [7.776, 4.947, 0.985]], "O": [[6.501, 2.519, 10.819], [5.016, 1.59, 5.896], [1.228, 8.467, 8.238], [3.652, 8.287, 4.248], [5.461, 9.296, 9.515], [3.477, 11.138, 4.614], [11.258, 1.417, 9.501], [2.554, 2.798, 3.103], [0.206, 10.498, 9.385], [8.908, 0.881, 6.294], [0.538, 0.521, 3.75], [6.426, 4.745, 6.398], [5.495, 2.618, 3.141], [8.084, 5.746, 4.521], [3.595, 0.674, 9.533], [2.14, 6.395, 6.042], [6.725, 8.194, 4.828], [1.527, 9.396, 3.005], [4.683, 2.743, 8.904], [7.109, 11.289, 4.459], [9.877, 10.338, 4.74], [11.189, 2.47, 5.774], [2.648, 0.005, 2.243], [5.274, 0.079, 11.424], [1.348, 0.638, 11.48], [8.82, 1.515, 10.6], [9.446, 7.982, 4.404], [4.201, 4.692, 3.961], [3.063, 5.201, 1.383], [10.317, 10.904, 0.346], [0.713, 4.115, 7.47], [3.87, 5.01, 9.909], [8.057, 8.096, 9.489], [2.324, 11.054, 7.634], [6.937, 4.303, 8.92], [10.703, 8.125, 10.39], [8.854, 10.593, 9.137], [3.732, 8.855, 7.359], [10.81, 4.715, 4.284], [9.691, 3.114, 8.38], [1.763, 1.978, 8.43], [10.656, 9.523, 2.348], [9.255, 6.101, 1.86], [0.039, 7.097, 3.592], [3.979, 2.669, 0.624], [11.394, 0.261, 6.939], [4.676, 7.399, 11.419], [5.071, 11.455, 7.66], [7.279, 0.552, 1.746], [1.83, 6.909, 10.63], [7.327, 6.741, 0.185], [10.322, 9.141, 7.314], [7.163, 9.436, 0.017], [4.938, 9.823, 2.201], [9.493, 1.486, 3.617], [8.532, 4.213, 11.055], [3.937, 3.785, 6.725], [4.999, 6.669, 6.257], [5.735, 6.621, 8.935], [7.792, 9.485, 2.56], [0.968, 9.315, 5.518], [7.548, 10.031, 6.703], [2.626, 9.987, 9.943], [7.269, 1.655, 8.197], [8.058, 3.661, 2.336], [5.804, 4.72, 1.352], [7.198, 2.415, 5.148], [2.346, 1.88, 5.664], [1.186, 9.33, 0.395], [8.113, 7.286, 7.048]], "Zr": [[5.386, 3.438, 5.181], [7.564, 1.93, 3.218], [3.624, 1.649, 7.443], [0.694, 10.788, 1.528], [6.827, 0.655, 6.446], [5.121, 4.691, 8.241]]}}, "run_times": ["melt and quench on the learned potential PET-MAD-S 1.6 (with VASP's single points, to correct its pressure), 6 runs (97 to 104 atoms): 6,906 to 9,857 s each on 4 vCPUs (AMD EPYC).", "r²SCAN+rVV10 relaxation in VASP, 6 runs (97 to 104 atoms): 831 to 2,914 s each on 16 vCPUs (AMD EPYC, Intel Xeon).", "r²SCAN response to a field in VASP, 4 runs (100 to 104 atoms): 4,248 to 5,199 s each on 16 vCPUs (AMD EPYC).", "r²SCAN+rVV10 force constants in VASP, 4 runs (100 to 104 atoms): 575 to 1,360 s each on 16 vCPUs (AMD EPYC, Intel Xeon).", "r²SCAN+rVV10 elastic constants in VASP, 6 runs (97 to 104 atoms): 1,005 to 1,992 s each on 16 vCPUs (AMD EPYC, Intel Xeon).", "HSE06 levels in VASP, 4 runs (100 to 104 atoms): 301 to 777 s each on 16 vCPUs (AMD EPYC, Intel Xeon).", "r²SCAN optical spectrum in VASP, 4 runs (100 to 104 atoms): 943 to 1,706 s each on 16 vCPUs (AMD EPYC, Intel Xeon).", "r²SCAN response to a field in VASP (again, by damped steps, as the Born charges had missed their sum rule), 2 runs (100 to 101 atoms): 3,993 to 5,044 s each on 16 vCPUs (AMD EPYC, Intel Xeon)."]}